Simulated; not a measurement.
{"property": "core-level binding energies and their shifts (XPS)", "surface": "α-cristobalite SiO₂(101) with 4.9 single silanols per nm²", "species": "What this step leaves on the surface.", "step": "Addition across a double bond, on α-cristobalite SiO₂(101) with 4.9 single silanols per nm²: VOCl₃ binds at O–H, whose hydrogen goes to the ligand O", "equation": "O–H* + VOCl₃ → O–VCl₃(OH)*", "notation": "A star marks what is bound to the surface.", "molecules": ["VOCl₃, trichlorooxovanadium"], "structure_from": "r²SCAN+rVV10 in our DFT code relaxed it, after a search with a learned potential. In that functional the step's energy is -0.16 eV, where a negative one is downhill. That doesn't show that the step occurs, and the product may have lower forms.", "series": ["Core levels after a step on α-cristobalite SiO₂(101) with 4.9 single silanols per nm²: MOCl₃ binds at O–H, whose hydrogen goes to the ligand O, changing the central atom M", "Core levels after a step on α-cristobalite SiO₂(101) with 4.9 single silanols per nm²: a precursor of V binds at O–H, whose hydrogen goes to the ligand O, changing the rest of the precursor"], "slab": "The slab was cut from the bulk crystal, with two sheets of tetrahedra. Its lowest layers are held at the bulk's places, and their cut bonds are capped with H. Its top was annealed with the learned potential PET-MAD-S 1.6, and r²SCAN+rVV10 then chose among several forms. Here its cell has 65 O, 32 Si, 16 H, V and 3 Cl in all, on 1.63 nm², which makes 0.61 of the added species per nm².", "definition": "A binding energy is the energy that takes one electron out of that atom's core shell, with the other electrons relaxed and the nuclei held, as in the main line of an X-ray photoelectron spectrum (XPS). It counts from the clean face's vacuum level, with the substrate's own lines held where they are on the clean face, as spectra are aligned in practice. A measured spectrum counts from the sample's Fermi level, and so lies several eV lower, so it's the distances between the lines here, the substrate's included, that compare with one. A shift is this line less the other, so that a positive one is a higher binding energy. Its initial-state part is the change in the depth of the shell's Kohn–Sham level without a hole, and its final-state part is the rest, which is negative where the hole is better screened. Satellites, multiplets and vibrations are left out.", "method": "Plane-wave PAW DFT in VASP 6.6.1, in r²SCAN, HSE06 and PBEsol, all on that one structure, with a cutoff of 450 eV, real-space projectors, Gaussian smearing of 0.05 eV, the Γ point, and the Coulomb kernel cut off across the vacuum. The PAW files are O, Si_GW, H, V_sv and Cl_GW. Each energy is the difference of two self-consistent total energies, with and without the hole (ΔSCF). The hole is spherical and has no spin, and the rest of the core is frozen. The runs have no spin. The electron leaves the slab. Our own classical correction turns the thin slab, with a hole in every cell, into a thick solid with one hole. It treats the hole as a charge in a layered dielectric (after Komsa and Pasquarello, Phys. Rev. Lett. 110, 095505, 2013), whose permittivity is the slab's own answer to a field in r²SCAN. With a hole the bands' fillings are held, with few or no empty bands, so VASP's warnings of too few bands and of their order are expected. The energy is minimised until a step gains under 3 meV, or for at most 16 steps (twice, if those still gain over 30), in PBEsol from the ground state's orbitals, and then in each other functional from the last one's. That aims at the state which grows out of the ground state, though where the hole pulls an empty level down, electrons can drift into it. Charges are Bader's, from critic2, and count the hole's own. They're only a rough guide to a shift, since a hole makes its atom's basin swell, and the border between two atoms of one element moves easily. So a species' gain of Bader electrons overstates what the hole draws from the slab, most of all where its atom is bonded to the surface. A bond here is a distance within about 0.4 Å of the sum of two covalent radii.", "scale": "The calculation gives only differences, so each functional is made to match one measured line of each element, which no shift depends on: V 2p3/2 at 512.1 eV from the Fermi level in vanadium (as given by the X-Ray Data Booklet), with HSE06 made to match r²SCAN on VOCl3 gas instead; Cl 2p3/2 at 207.39 eV in HCl gas (as given by Beach, 1985); O 1s at 539.9 eV in H2O gas (as given by Ozaki et al., 2016); Si 2p3/2 at 107.1 eV in SiH4 gas (our estimate from the 107.3 eV that Ozaki et al., 2016 give for Si 2p, which we take for the doublet's centre). ", "known_errors": "Our lab check was on OH, water and small molecules on oxides, half of them on TiO₂. r²SCAN missed 14 measured shifts between two lines of one element in one sample by 0.30 eV on average, or 11% of their mean size (HSE06 by 0.31 eV and PBEsol by 0.29 eV), and by 1.1 at most, and had the right sign in 14 of the 14 of 0.2 eV or more. It missed 4 distances between lines of unlike elements by 0.34 eV on average, or 0.16% (HSE06 by 0.26 eV and PBEsol by 0.53 eV), and by 0.5 at most. That met our own marks. It had no case like this one, with such a species on this sort of substrate, so these values' errors may be larger. A transition metal's own line in a compound is less sure: r²SCAN missed 6 measured shifts of Ti, Cr, Fe and Co between gases by 0.45 eV on average, or 18% (HSE06 by 0.30 eV). The scale of V is set in a metallic crystal, and carries over to other materials less well. On such scales r²SCAN's binding energies of gases were off from measurements by -0.1 to +0.1 eV for Sn, -1.2 to -0.3 eV for Ti, -1.1 to -0.3 eV for Cr, +0.3 to +0.4 eV for Fe and +0.2 to +0.9 eV for Co (at most 0.3%), and no other element was tested. A distance between such a line and another element's has that error too, and shifts between like compounds should be surer. On the molecules by which we chose the PAW files, r²SCAN's shifts differed on average from those of all-electron PySCF, whose whole core relaxes, by 0.21 eV for V (5%; 2 molecules; 0.01 eV in the final-state part alone), 0.09 eV for Cl (3%; 7 molecules; 0.03 eV in the final-state part alone), 0.03 eV for O (2%; 8 molecules; 0.05 eV in the final-state part alone) and 0.18 eV for Si (7%; 6 molecules; 0.11 eV in the final-state part alone). In tests on a few insulators and semiconductors, a line moved by 0.03 eV on average and 0.16 at most with the holes twice as far apart, at the same coverage (21 holes, in PBEsol); by 0.03 eV on average and 0.10 at most with a thicker slab (9 holes, in PBEsol); by 0.01 eV on average and 0.08 at most with a finer k-mesh (15 holes, in PBEsol); by 0.03 eV on average and 0.13 at most with a cutoff of 600 eV and exact projectors (9 holes, in r²SCAN). Between our thin slabs of one compound, the distance of the substrate's own lines from each other varies by up to about 0.4 eV (0.7 in SrTiO₃). No shift of a surface species from a free molecule was checked against measurements, and such a one also has the error of the face's vacuum level. The lines are for this coverage, and include the field of the species in the other cells. In three PBEsol tests outside metals, a quarter of the coverage moved a line by 0.14 to 0.37 eV, or 14 to 27% of the species' change to the vacuum level. A line also depends on its structure: bonds 0.02 Å shorter moved one molecule's Hf 4f by 0.22 eV.", "substrate": {"about": "Its own lines are of a hole on one atom near the clean slab's middle, which is only 4 Å under its outermost atoms, moved by their initial-state shifts to the mean of that element's atoms there.", "binding_energy_eV": {"Si 2p3/2": {"r²SCAN": 108.64, "HSE06": 108.69, "PBEsol": 108.4}, "O 1s": {"r²SCAN": 537.97, "HSE06": 537.95, "PBEsol": 537.94}}, "electronic_permittivity_in_the_slab's_middle_in_r²SCAN": 2.2, "change_of_the_vacuum_level_from_the_clean_face's_in_r²SCAN_eV": 0.37}, "lines": [{"line": "V 2p3/2", "atom": "V1", "which_is": "V in Cl3HOV, bonded to O and 3 Cl, and to O of the surface", "atoms_like_it_with_itself": 1, "bond_lengths_ang": {"O": [1.68], "Cl": [2.16, 2.18, 2.5], "surface O": [1.73]}, "height_over_the_clean_face's_outermost_heavy_atom_ang": 1.5, "rerun": "So r²SCAN and HSE06 were run again from r²SCAN's own ground state, which stops sooner, with less of that transfer, and those are the values here. Where a transfer is real, the first value may be the better one. PBEsol's correction for the images takes the new dipole too. At first r²SCAN gave 523.79 eV.", "doubt": "Its energy was slow to settle, probably as electrons drifted into a level that the hole pulls down. So every functional's value may include some or all of that transfer, and a measured line may be split, or lie higher. ", "binding_energy_eV": {"r²SCAN": 523.92, "HSE06": 524.18, "PBEsol": 523.29}, "shifts": [{"from": "free VOCl3's V bonded to O and 3 Cl", "eV": {"r²SCAN": -0.51, "HSE06": -0.25, "PBEsol": -0.63}, "initial-state_part_in_r²SCAN_eV": 0.86, "final-state_part_in_r²SCAN_eV": -1.37}], "in_r²SCAN": {"bader_charge_without_and_with_the_hole_e": [2.13, 1.79], "species'_gain_of_bader_electrons_with_the_hole": 0.47, "correction_for_the_hole's_images_already_included_eV": 2.16}}, {"line": "Cl 2p3/2", "atom": "Cl2", "which_is": "Cl in Cl3HOV, bonded to V", "atoms_like_it_with_itself": 1, "bond_lengths_ang": {"V": [2.5]}, "hydrogen_bonds": ["accepted from O, 2.13 Å from the H", "accepted from O, 2.16 Å from the H"], "height_over_the_clean_face's_outermost_heavy_atom_ang": 1.5, "binding_energy_eV": {"r²SCAN": 203.84, "HSE06": 203.88, "PBEsol": 203.89}, "shifts": [{"from": "free VOCl3's Cl bonded to V", "eV": {"r²SCAN": -2.39, "HSE06": -2.38, "PBEsol": -2.35}, "initial-state_part_in_r²SCAN_eV": -1.63, "final-state_part_in_r²SCAN_eV": -0.76}], "in_r²SCAN": {"bader_charge_without_and_with_the_hole_e": [-0.63, 0.04], "species'_gain_of_bader_electrons_with_the_hole": 0.17, "correction_for_the_hole's_images_already_included_eV": 2.2}}, {"line": "Cl 2p3/2", "atom": "Cl3", "which_is": "Cl in Cl3HOV, bonded to V", "atoms_like_it_with_itself": 2, "bond_lengths_ang": {"V": [2.18]}, "height_over_the_clean_face's_outermost_heavy_atom_ang": 1.5, "binding_energy_eV": {"r²SCAN": 204.54, "HSE06": 204.62, "PBEsol": 204.52}, "shifts": [{"from": "free VOCl3's Cl bonded to V", "eV": {"r²SCAN": -1.69, "HSE06": -1.64, "PBEsol": -1.72}, "initial-state_part_in_r²SCAN_eV": -0.63, "final-state_part_in_r²SCAN_eV": -1.06}], "in_r²SCAN": {"bader_charge_without_and_with_the_hole_e": [-0.41, 0.12], "species'_gain_of_bader_electrons_with_the_hole": 0.19, "range_of_the_like_atoms'_initial-state_shifts_from_this_one_eV": [0.0, 0.18], "correction_for_the_hole's_images_already_included_eV": 2.21}}, {"line": "O 1s", "atom": "O4", "which_is": "O in Cl3HOV, bonded to H and V", "atoms_like_it_with_itself": 1, "bond_lengths_ang": {"H": [1.03], "V": [1.68]}, "hydrogen_bonds": ["donated to O, 1.51 Å from the H"], "height_over_the_clean_face's_outermost_heavy_atom_ang": 1.4, "binding_energy_eV": {"r²SCAN": 537.7, "HSE06": 537.79, "PBEsol": 537.65}, "shifts": [{"from": "the substrate's own line", "eV": {"r²SCAN": -0.28, "HSE06": -0.16, "PBEsol": -0.29}, "initial-state_part_in_r²SCAN_eV": 1.16, "final-state_part_in_r²SCAN_eV": -1.44}, {"from": "free VOCl3's O bonded to V", "eV": {"r²SCAN": -0.77, "HSE06": -0.8, "PBEsol": -0.86}, "initial-state_part_in_r²SCAN_eV": -0.06, "final-state_part_in_r²SCAN_eV": -0.71}], "in_r²SCAN": {"bader_charge_without_and_with_the_hole_e": [-0.97, -0.67], "species'_gain_of_bader_electrons_with_the_hole": 0.23, "correction_for_the_hole's_images_already_included_eV": 2.19}}, {"line": "O 1s", "atom": "O5", "which_is": "surface O bonded to Si, and to V of the species", "atoms_like_it_with_itself": 1, "bond_lengths_ang": {"Si": [1.64], "species V": [1.73]}, "height_over_the_clean_face's_outermost_heavy_atom_ang": 0.1, "binding_energy_eV": {"r²SCAN": 537.59, "HSE06": 537.64, "PBEsol": 537.58}, "shifts": [{"from": "the substrate's own line", "eV": {"r²SCAN": -0.38, "HSE06": -0.32, "PBEsol": -0.36}, "initial-state_part_in_r²SCAN_eV": 0.86, "final-state_part_in_r²SCAN_eV": -1.24}], "in_r²SCAN": {"bader_charge_without_and_with_the_hole_e": [-1.24, -0.79], "correction_for_the_hole's_images_already_included_eV": 2.15}}], "agreement_of_the_functionals": {"shifts_whose_sign_they_agree_on": 6, "shifts_whose_sign_they_disagree_on": 0, "their_mean_span": "0.13 eV, or 13% of the shifts' mean size"}, "clean_face's_top_atoms'_binding_energies_in_r²SCAN_eV": ["O bonded to H and Si, 0.3 Å deep: 538.52", "O bonded to 2 Si, 1.3 Å deep: 538.13", "O bonded to 2 Si, 1.9 Å deep: 538.04", "O bonded to 2 Si, 2.9 Å deep: 537.98"], "structure": {"about": "In Å, with z along the outward normal. The atoms with lines are numbered, and the rest of the species and the slab's nearest atoms follow.", "cell_ang": [[12.857, 0.0, 0.0], [-2.052, 12.692, 0.0], [0.0, 0.0, 22.0]], "atoms": ["V1 0.00 0.00 0.00", "Cl2 -2.21 -1.16 0.00", "Cl3 1.88 1.11 -0.02", "O4 0.65 -1.54 -0.17", "O5 -0.62 0.75 -1.43", "H 0.33 -2.23 -0.86", "Cl -0.53 0.61 2.00", "O -0.61 -3.02 -1.75", "Si -0.47 1.39 -2.93", "H -1.41 -2.60 -1.35", "H -3.64 -0.07 -1.20", "O 0.76 2.41 -2.87", "O -1.85 2.14 -3.28", "O -0.26 0.19 -3.99", "O 3.04 -2.64 -1.48", "Si -0.69 -3.56 -3.30", "O 1.90 -1.03 -3.24", "O -4.19 0.38 -1.88", "H 3.11 -3.60 -1.46", "O -0.10 -2.44 -4.30", "Si 3.24 -1.89 -2.90"]}, "run_times": ["the ground state of a slab in VASP, in PBEsol and then r²SCAN and then HSE06, with its answer to a field (117 atoms): 1,935 s on 16 vCPUs (Intel Xeon).", "a core hole of a slab in VASP, in PBEsol and then r²SCAN and then HSE06, 5 runs (117 atoms): 727 to 2,124 s each on 16 vCPUs (AMD EPYC, Intel Xeon).", "a core hole of a slab in VASP, in r²SCAN and then HSE06 (117 atoms): 891 s on 16 vCPUs (Intel Xeon)."]}